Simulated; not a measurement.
{"formula": "PrNbO4", "space_group": "C2/c", "property": "band gap under pressure", "method": {"name": "r²SCAN, from cells of slightly less and more volume with the shape and atoms relaxed, at 0 K", "program": "our DFT code", "known_error": "In our tests of r²SCAN on nine mostly stiff crystals without moments, the gap's dE/d ln V was on average 1.0 eV from the measured one and its dE/dP 7 meV per GPa, though a soft crystal's error per GPa can be many times that; none of those tests used our PAW files with 4f in the core."}, "notes": ["The remaining notes are on the crystal's structure and ground state.", "Pr is calculated as trivalent, with its 4f electrons held in the core, so their moment and levels are left out. Its PAW file is pslibrary's, regenerated with an added f projector that was set by agreement with VASP.", "Pr's filled 4f level can really lie above the anions' bands, and narrow the gap greatly.", "The gap in r²SCAN is usually too narrow, unless a real 4f level lies inside it."], "values": {"gap_slope_with_pressure_meV_per_GPa": null, "gap_slope_with_log_volume_eV": null, "least_direct_gap_slope_with_log_volume_eV": null, "hydrostatic_bulk_modulus_GPa": null}, "structure": {"cell": {"a": 7.382, "b": 11.471, "c": 5.237, "beta": 132.08}, "sites": [["Pr", "4e", 0, 0.1281, 0.25], ["Nb", "4e", 0, 0.6097, 0.25], ["O", "8f", 0.1516, 0.2932, 0.6595], ["O", "8f", 0.2419, 0.4658, 0.1787]], "relaxed_in": "r²SCAN", "starting_structure": "a calculated one from the Materials Project"}, "ground_state": {"method": "r²SCAN", "program": "our DFT code", "energy_above_hull_meV_per_atom": 0, "band_gap_eV": 4.29, "magnetic_order_without_4f_moments": "none"}, "notes_on_the_results": {"notes": ["Under pressure the cell's shape doesn't follow smoothly, so the numbers that follow may be far off, and don't count as results. With 2% less and more volume (steps of 0.02 in ln V), and the shape and atoms relaxed, the pressure changes by +2.23 and −1.72 GPa, which is a bulk modulus of 98.8 GPa. Each 1% of volume changes a by 0.66%, b by 0.47% and c by 0.56%, and the angles too. The r²SCAN gap changes by −98 meV when squeezed and by +104 meV when stretched, so dE/d ln V is 5.04 eV and dE/dP is −51.1 meV per GPa. The least direct gap changes by −20 meV when squeezed and by +63 meV when stretched. Those make no single slope. The squeezed side alone gives a dE/d ln V of 1.02 eV and the stretched side 3.17, and neither counts as a result."]}, "run_times": {"this_property": ["Our DFT code, r²SCAN relaxation in a fixed cell, 9 runs (12 atoms, 245 k-points): from 9 s (1 step) to 22 s (6 steps) on 16 vCPUs (AMD EPYC), summing to 2.8 min.", "Our DFT code, r²SCAN single point with band energies, 3 runs (12 atoms, 60 k-points, bands at 69 k-points): 17 to 19 s each on 4 vCPUs (AMD EPYC), summing to 55 s.", "Together these used 48 vCPU-minutes."]}}